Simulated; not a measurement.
{"formula": "SrSi(PO4)2", "space_group": "C2/m", "property": "effective masses", "method": {"name": "r²SCAN without spin–orbit coupling or phonons, as the bare bands' conductivity masses, averaged over each edge's carriers at 300 K", "program": "The DFT code and BoltzTraP2 26.3.1", "known_error": "In our tests against HSE06 with spin–orbit coupling, r²SCAN's mean masses were 8% off for the electrons of 12 semiconductors and 13% off for the holes of nine, which were mostly too light."}, "notes": ["A carrier's mass is the harmonic mean over directions.", "The distance to the next band is the least at one k-point, among the states within 0.1 eV of the edge.", "Values are capped at 50 mₑ. A heavier mass is only rough, and the interpolation's noise can make it far too light.", "Coordinates of k are in the reciprocal axes of the conventional cell.", "The remaining notes are on the crystal's structure and ground state.", "The gap in r²SCAN is typically 20 to 30% too narrow, by our tests."], "structure": {"cell": {"a": 7.774, "b": 4.973, "c": 7.264, "beta": 94.26}, "sites": [["Sr", "2a", 0, 0, 0], ["Si", "2c", 0, 0, 0.5], ["P", "4i", 0.3654, 0, 0.7017], ["O", "4i", 0.2199, 0, 0.5502], ["O", "4i", 0.3135, 0, 0.8977], ["O", "8j", 0.0213, 0.2471, 0.3238]], "relaxed_in": "r²SCAN", "starting_structure": "a calculated one from the Open Quantum Materials Database"}, "values": {"electron_mass_mₑ": 0.52, "electron_masses_by_direction_mₑ": {"at 17° from a": 0.56, "across that direction": 0.5}, "electron_density_of_states_mass_mₑ": 0.51, "effective_density_of_conduction_states_at_300_K_per_cm3": 9.1e+18, "conduction_bottom_at": "Γ", "distance_to_the_next_conduction_band_eV": 1.53, "hole_mass_mₑ": 2.0, "hole_masses_by_direction_mₑ": {"along b": 1.1, "at 16° from [10−1]": 1.7, "at 12° from [101]": "over 50"}, "hole_density_of_states_mass_mₑ": 5.0, "effective_density_of_valence_states_at_300_K_per_cm3": 2.8e+20, "valence_top_at": "zone-boundary point k = (1, 0, 0)", "distance_to_the_next_valence_band_eV": 0.16}, "ground_state": {"method": "r²SCAN", "program": "dft", "energy_above_hull_meV_per_atom": 0, "magnetic_order": "none"}, "notes_on_the_results": {"notes": ["Holes, whose edge lies at the zone-boundary point k = (1, 0, 0): 1.13 mₑ along b, 1.66 at 16° from [10−1] and 57 at 12° from [101], with a harmonic mean of 1.99. Their density-of-states mass, with all bands and valleys, is 5.00 mₑ. At the edge's own wavevector, the next band lies 0.47 eV lower. Among the states within 0.1 eV of the edge, that vertical distance falls to about 0.16 eV."]}, "run_times": {"this_property": ["r²SCAN single point with band energies (12 atoms, 64 k-points, bands at 115 k-points): 14 s on 4 vCPUs (AMD EPYC).", "r²SCAN single point with band energies, 4 runs (12 atoms, 64 k-points): from 7 s (bands at 293 k-points) to 12 s (bands at 320 k-points) on 16 vCPUs (AMD EPYC), summing to 36 s.", "BoltzTraP2, band interpolation and Boltzmann transport (12 atoms, 3 bands, 630 irreducible k-points): 12 s on 4 vCPUs (AMD EPYC).", "Together these used 11 vCPU-minutes."]}}